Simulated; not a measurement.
{"formula": "Pd3Pb2Se2", "space_group": "R-3m", "property": "band gap", "method": {"name": "HSE06, without phonons or spin–orbit coupling, but for the values that name the coupling", "program": "dft", "known_error": "In our tests HSE06 closed several narrow gaps, of up to 0.3 eV, and an optical one of 0.75 eV. A zero can also be false where the real crystal has a lower symmetry."}, "notes": ["The calculation keeps the crystal's symmetry, so it could miss a gap that needs orbitals or charges to order, or atoms to pair.", "The remaining notes are on the crystal's structure and ground state.", "A real form can lie above another if it is made at high pressure or temperature. DFT can also misrank two forms, as r²SCAN puts rutile above anatase, and hcp Co above bcc."], "caution": "The crystal's structure or ground state is in some doubt; see the notes after the results.", "structure": {"cell": {"a": 6.002, "c": 14.629}, "sites": [["Pd", "9d", 0.5, 0, 0.5], ["Pb", "3a", 0, 0, 0], ["Pb", "3b", 0, 0, 0.5], ["Se", "6c", 0, 0, 0.2863]], "relaxed_in": "r²SCAN", "starting_structure": "a calculated one from the Materials Project"}, "values": {"band_gap_eV": 0.0, "band_gap_with_spin_orbit_eV": 0.0}, "ground_state": {"method": "r²SCAN", "program": "dft", "energy_above_hull_meV_per_atom": 6, "band_gap_eV": 0.0, "band_gap_with_spin_orbit_eV": 0.0, "magnetic_order": "none"}, "notes_on_the_results": {"notes": ["When HSE06 is made self-consistent with spin–orbit coupling, there is still no gap.", "The remaining notes are on the crystal's structure and ground state.", "The crystal lies 6 meV per atom above another structure of this formula, one built by analogy with a form of Pd₃Pb₂Te₂, in space group Pmmn."]}, "run_times": {"this_property": ["HSE06 single point with band energies (7 atoms, 98 k-points, bands at 8 k-points): 1.7 min on 16 vCPUs (AMD EPYC).", "HSE06 single point (7 atoms, 98 k-points): 26 s on 16 vCPUs (AMD EPYC).", "r²SCAN+SOC single point with band energies (7 atoms, 6×6×6 k-mesh, with a search for the band edges over many further k-points): 16 s on 16 vCPUs (AMD EPYC).", "HSE06+SOC single point with band energies (7 atoms, 98 k-points, bands at 2 k-points): 4.9 min on 16 vCPUs (AMD EPYC).", "Together these used 2.0 vCPU-hours."]}}